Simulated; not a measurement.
{"subject": "a clean grain boundary", "material": "W (bcc)", "boundary": "Σ27 (115)[1-10] symmetric tilt boundary", "method": "Plane-wave PAW DFT in our DFT code, at 0 K, without vibrations or spin–orbit coupling. The cell is a periodic bicrystal of 82 atoms, with two equivalent boundaries about 13 Å apart. r²SCAN relaxed its atoms (to 0.01 eV/Å, from a shaken start in place of the program's test for saddles) and its third vector, with the other two held at r²SCAN's bulk lattice. The boundary's energy is the bicrystal's excess over the perfect crystal, on the same k-points in the plane. The work of separation is the energy to part one boundary into two faces in the same repeat, so it has no plastic work and no larger reconstruction. The faces are as the cut leaves them, and may keep part of the boundary. r²SCAN relaxed the faces on a coarser mesh, and their energy is on the bicrystal's. The values in PBEsol and RPBE are single points on r²SCAN's structures, scaled evenly to each method's own bulk volume. The bicrystal's mesh has 64 k-points, a Gaussian smearing of 0.15 eV is extrapolated to none, and the smooth cutoff's middle is 450 eV in r²SCAN, 450 eV in PBEsol and 450 eV in RPBE. The search for lower electronic states was on for these energies.", "search": "Potentials only proposed the structures. 1,155 trials, many with annealing, varied the grains' slide and the boundary's number of atoms, in repeats of up to 2 coincidence cells. Most ran on the learned potential NEP89, and the learned potential PET-MAD ranked the best. The first two searches, which were independent, ended on the same energy. r²SCAN relaxed 4 candidates, and this is the lowest that ended soundly, or the simplest within 0.003 J/m² plus 0.7% of it. The cut is the weakest that the potential found among 62 flat and wavy ones, with the two weakest compared in r²SCAN.", "lab_check": "This sort missed its lab check, of clean boundaries in metals. The median of three of our higher-energy boundaries stood for a polycrystal. The energies were measured hot, and ours are at 0 K. Works of separation are unchecked.", "our_tests": "These are of samples from all our crystals. Of 62 boundaries searched again, about three times as long and from other seeds, 4 fell by 3 to 5% in energy and no other by over 1%. In 30, grains 1.7 times as thick changed the energy by 1.3% on average (at most 6.5%), and the excess volume by 0.03 Å (10% of its mean). Relaxing 13 again, with no symmetry and the program's own tolerances and test for saddles, left 12 within 0.5%, while one grain of the other transformed. On six, VASP's r²SCAN was within 3% of our DFT code's in the work of separation, and in the energy within 4%, or 0.003 J/m² for a twin of 0.02.", "geometry": {"relation": "The upper grain is the lower one turned by 180° about the boundary's normal.", "disorientation_deg": 31.6, "lower_grain's_directions": {"x": "[1-10]", "y": "[55-2]"}, "r²SCAN_lattice_constants_A": [3.169, 3.169, 3.169], "in_series": ["symmetric tilt about [1-10], at 31.6° (the tilt angle, which is 0° on (001))"]}, "boundary_energy_J_m2": {"r²SCAN": 2.909, "PBEsol": 2.803, "RPBE": 2.585}, "work_of_separation_J_m2": {"r²SCAN": 5.34, "PBEsol": 5.52, "RPBE": 4.64}, "agreement": "The methods agree on the sign of the boundary's energy, and span 11% of r²SCAN's value. The methods agree on the sign of the work of separation, and span 16% of r²SCAN's value.", "r²SCAN_plain_faces": {"about": "r²SCAN relaxed the perfect crystal's slab, 14 Å thick or more and in its smallest repeat, at the flat cut on this plane that the potential found weakest. Where the grains' planes differ, it's the mean of their two slabs. The work to those faces is the work of that cleaving less the boundary's energy.", "work_of_cleaving_the_perfect_crystal_J_m2": 8.24, "work_of_separation_to_those_faces_J_m2": 5.33}, "r²SCAN_form": {"about": "A bond joins atoms within 3.83 Å. An atom is disturbed if its nearest shells, of twelve or more atoms, lie, as a root mean square, over a tenth of the shortest bond from their places in either grain. A hole's radius is the distance from its middle to the nearest nucleus. Counts are for one boundary.", "excess_volume_A3_per_A2": 0.35, "repeat_in_coincidence_cells": 1, "repeat's_area_A2": 52.2, "the_boundary's_plane_is": "no mirror or glide plane", "disturbed_atoms_per_nm2": 34.5, "net_bonds_missing_per_nm2": 11.5, "bonds_cut_in_separation_per_nm2": 53.7, "shortest_distances_A": {"bicrystal": {"W–W": 2.52}, "bulk": {"W–W": 2.74}}, "roomiest_hole's_radius_A": {"bicrystal": 2.3, "bulk": 1.77}}, "r²SCAN_sites": {"about": "The 12 most disturbed of the boundary's unlike sites, and then the bulk's.", "columns": ["element", "height_over_the_boundary_A", "in_each_repeat", "bonds", "shortest_bond_A", "mean_bond_A", "voronoi_volume_A3", "bader_charge_e"], "rows": [["W", 0.35, 1, 11, 2.52, 2.75, 14.5, -0.27], ["W", 0.37, 1, 11, 2.64, 2.81, 15.8, -0.26], ["W", 0.34, 1, 14, 2.78, 3.0, 17.6, 0.02], ["W", -1.04, 1, 13, 2.66, 2.99, 17.3, -0.09], ["W", 0.9, 1, 16, 2.69, 3.23, 20.7, 0.16], ["W", -0.97, 1, 13, 2.61, 2.92, 15.9, -0.12], ["W", 0.67, 1, 16, 2.64, 3.15, 19.5, 0.26], ["W", -1.84, 1, 13, 2.66, 3.02, 18.5, 0.04], ["W", 1.72, 1, 13, 2.62, 2.89, 15.7, -0.04], ["W", -1.29, 1, 14, 2.52, 2.99, 17.0, 0.02], ["W", 1.79, 1, 13, 2.67, 2.91, 16.3, -0.02], ["W", -1.66, 1, 13, 2.64, 2.97, 17.4, 0.05], ["W", "bulk", null, 14, 2.74, 2.93, 15.9, 0.0]]}, "r²SCAN_other_forms": [{"repeat_in_coincidence_cells": 2, "boundary_energy_J_m2": 2.913, "excess_volume_A3_per_A2": 0.32}, {"repeat_in_coincidence_cells": 1, "boundary_energy_J_m2": 2.921, "excess_volume_A3_per_A2": 0.35}], "r²SCAN_structure": {"about": "The relaxed bicrystal, in Cartesian Å. One boundary lies at z = 12.86, and the other at about 0.", "cell": [[4.482, 0.0, 0.0], [2.241, 11.644, 0.0], [0.0, 0.0, 25.713]], "atoms": ["W 1.12 4.06 0.34", "W 3.36 1.91 0.35", "W 3.36 8.87 0.37", "W 5.60 10.94 0.67", "W 3.36 6.23 0.90", "W 1.12 1.51 1.72", "W 5.60 8.41 1.79", "W 3.36 3.76 2.11", "W 3.36 10.58 2.41", "W 5.60 5.86 2.56", "W 3.36 1.07 3.12", "W 3.36 7.97 3.28", "W 1.12 3.29 3.64", "W 5.60 10.13 3.92", "W 3.36 5.43 4.18", "W 1.12 0.65 4.60", "W 5.60 7.55 4.81", "W 3.36 2.84 5.16", "W 3.36 9.70 5.44", "W 1.12 5.00 5.72", "W 3.36 0.23 6.07", "W 3.36 7.12 6.35", "W 1.12 2.41 6.69", "W 5.60 9.28 6.95", "W 3.36 4.56 7.28", "W 3.36 11.45 7.57", "W 5.60 6.69 7.88", "W 3.36 1.99 8.19", "W 3.36 8.84 8.49", "W 1.12 4.15 8.81", "W 5.60 11.04 9.04", "W 3.36 6.24 9.43", "W 1.12 1.56 9.73", "W 5.60 8.38 9.99", "W 3.36 3.73 10.39", "W 3.36 10.62 10.53", "W 5.60 5.84 11.02", "W 3.36 1.10 11.19", "W 3.36 7.82 11.56", "W 1.12 3.30 11.82", "W 5.60 10.17 11.89", "W 5.60 7.59 13.19", "W 3.36 9.73 13.21", "W 3.36 2.78 13.23", "W 1.12 0.70 13.53", "W 3.36 5.41 13.76", "W 5.60 10.13 14.58", "W 1.12 3.24 14.65", "W 3.36 7.88 14.96", "W 3.36 1.06 15.27", "W 1.12 5.79 15.42", "W 3.36 10.57 15.97", "W 3.36 3.67 16.14", "W 5.60 8.35 16.49", "W 1.12 1.51 16.77", "W 3.36 6.21 17.04", "W 5.60 10.99 17.45", "W 1.12 4.10 17.66", "W 3.36 8.80 18.01", "W 3.36 1.94 18.30", "W 5.60 6.65 18.58", "W 3.36 11.41 18.92", "W 3.36 4.52 19.20", "W 5.60 9.23 19.54", "W 1.12 2.37 19.81", "W 3.36 7.08 20.14", "W 3.36 0.20 20.43", "W 1.12 4.95 20.73", "W 3.36 9.66 21.05", "W 3.36 2.80 21.34", "W 5.60 7.49 21.67", "W 1.12 0.60 21.89", "W 3.36 5.40 22.29", "W 5.60 10.08 22.59", "W 1.12 3.26 22.85", "W 3.36 7.91 23.24", "W 3.36 1.02 23.38", "W 1.12 5.81 23.88", "W 3.36 10.54 24.05", "W 3.36 3.82 24.42", "W 5.60 8.35 24.67", "W 1.12 1.47 24.74"]}, "run_times": ["search for the boundary's low forms, on the learned potential NEP89 (in LAMMPS) and the learned potential PET-MAD, 2 runs: 319 to 342 s each on 16 vCPUs (AMD EPYC, Intel Xeon).", "r²SCAN relaxation of the bulk, in our DFT code (1 atoms): 18 s on 16 vCPUs (AMD EPYC).", "r²SCAN relaxation of one form of the boundary, with single points of it and of the perfect crystal, in our DFT code, 3 runs (82 atoms): 511 to 1,009 s each on 16 vCPUs (AMD EPYC, Intel Xeon).", "r²SCAN relaxation of one form of the boundary, with single points of it and of the perfect crystal, in our DFT code (164 atoms): 858 s on 32 vCPUs (AMD EPYC 9755).", "r²SCAN single points of the bicrystal and the perfect crystal, in our DFT code, 2 runs (82 atoms): 969 to 1,016 s each on 16 vCPUs (AMD EPYC).", "search for the weakest cut, on the learned potential PET-MAD (82 atoms): 106 s on 16 vCPUs (AMD EPYC).", "r²SCAN relaxation and single point of the cleaved cell, in our DFT code, 3 runs (46 to 82 atoms): 475 to 5,748 s each on 16 vCPUs (AMD EPYC, Intel Xeon).", "PBEsol relaxation of the bulk, in our DFT code (1 atoms): 13 s on 16 vCPUs (AMD EPYC).", "PBEsol single points of the bicrystal and the perfect crystal, in our DFT code (82 atoms): 1,465 s on 16 vCPUs (Intel Xeon).", "PBEsol single point of the cleaved cell, in our DFT code (82 atoms): 506 s on 16 vCPUs (AMD EPYC).", "RPBE relaxation of the bulk, in our DFT code (1 atoms): 14 s on 16 vCPUs (AMD EPYC).", "RPBE single points of the bicrystal and the perfect crystal, in our DFT code (82 atoms): 528 s on 16 vCPUs (Intel Xeon).", "RPBE single point of the cleaved cell, in our DFT code (82 atoms): 1,881 s on 16 vCPUs (Intel Xeon).", "r²SCAN single points of the bicrystal and the perfect crystal, in our DFT code (164 atoms): 1,957 s on 32 vCPUs (Intel Xeon).", "search for the perfect crystal's weakest flat cut, on the learned potential PET-MAD (46 atoms): 22 s on 8 vCPUs (AMD EPYC)."]}